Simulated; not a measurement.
{"formula": "AgCrSe2", "space_group": "P6_3/mmc", "property": "band gap", "method": {"name": "HSE06, without phonons or spin–orbit coupling", "program": "dft", "known_error": "In our tests on 44 magnetic insulators of 3d metals, HSE06 missed the measured gap, mostly an edge of absorption, by 0.7 eV on average, and was usually too wide."}, "notes": ["HSE06's band edges were sought on its k-mesh, at points where the ground state's bands lie at or near their edges, and where its own levels pointed to a narrower gap. So a place that symmetry doesn't fix is usually taken from those bands, and is only rough.", "HSE06 can open a false gap in a magnetic chalcogenide, pnictide or intermetallic compound of V, Cr, Fe, Co or Ni that is really a metal, or make a real gap far too wide: in one of our tests three times the measured one.", "Coordinates of k are in the reciprocal axes of the conventional cell.", "The remaining notes are on the crystal's structure and ground state.", "The crystal lies 11 meV per atom above another structure of this formula, a measured one (COD 9012117) in space group R3m.", "r²SCAN can choose the wrong magnetic order, or give one to a crystal that really has none."], "values": {"band_gap_eV": 1.25, "gap_type": "indirect", "valence_top_at": "Γ", "conduction_bottom_at": "near k = (0.31, 0, 0)", "least_direct_gap_eV": 1.84, "least_direct_gap_at": "Γ"}, "measured": ["Measured on AgCrSe2 (ordered layered phase, R3m): band gap 0.5 eV (single crystal, optical conductivity from reflectivity).", "Measured on CrAgSe2 (R3m): smallest direct gap 0.84 eV (film, 100 nm, optical absorption edge)."], "structure": {"cell": {"a": 3.714, "c": 15.273}, "sites": [["Ag", "2c", "1/3", "2/3", 0.25], ["Cr", "2a", 0, 0, 0], ["Se", "4f", "1/3", "2/3", 0.0879]], "relaxed_in": "r²SCAN", "starting_structure": "a calculated one from the Alexandria database"}, "ground_state": {"method": "r²SCAN", "program": "dft", "energy_above_hull_meV_per_atom": 11, "band_gap_eV": 0.8, "magnetic_order": "antiferromagnetic"}, "run_times": {"this_property": ["HSE06 single point with band energies, 2 runs (8 atoms, 72 k-points, bands at 2 k-points, spin-polarised): 48 to 51 s each on 16 vCPUs.", "PBEsol+U single point, 6 runs (8 atoms, 16 k-points, spin-polarised): 5 to 9 s each on 4 vCPUs (Intel Xeon), summing to 46 s.", "PBEsol+U search for the lowest filling of the orbitals (8 atoms, 16 k-points, spin-polarised, light settings): 5 s on 4 vCPUs (Intel Xeon).", "Together these used 30 vCPU-minutes."]}}